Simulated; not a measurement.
{"formula": "Mg5Au4", "space_group": "P6_3/mcm", "property": "relaxed structure and formation energy", "method": {"name": "r²SCAN", "program": "dft", "known_error": "On alloys and other crystals with few anions or none in our tests, it missed measured formation enthalpies by 0.05 eV per atom and volumes by 1.5% on average. Its competing phases and elements may have used any of our builds. Put on one zero, their energies agreed within 0.13 meV per atom in nine of ten, but about one magnetic run in fifty ended in another state."}, "notes": ["A learned potential took the relaxation's first steps, and DFT finished it. No distortion of lower symmetry was looked for, except any that an order of spins or orbitals brings, so the crystal may be unstable against one.", "The values with spin–orbit coupling rest on a further run, with no atom moved. All the others leave it out.", "The hull is built from a list of measured and predicted phases of these elements, in the same method. Most of those were relaxed by a learned potential and then loosely by DFT, which in a few left the potential's cell as it was.", "In our tests the cohesive energies of 22 transition metals missed by 0.4 eV per atom on average, and a compound carries its elements' errors in proportion.", "The states at the Fermi level are averaged over about 0.1 eV.", "A label such as Mg1 counts that element's sites, in the structure's order.", "The formation energy is relative to hcp Mg and fcc Au."], "values": {"formation_energy_eV_per_atom": -0.54, "energy_above_hull_meV_per_atom": 40, "cohesive_energy_eV_per_atom": 3.01, "band_gap_eV": 0.0, "states_at_fermi_level_per_eV_per_atom": 0.26, "unenhanced_sommerfeld_coefficient_mJ_per_K2_per_mol_of_atoms": 0.6, "density_g_per_cm3": 9.21, "volume_Å3_per_atom": 18.21, "magnetic_order": "none", "formation_energy_with_spin_orbit_eV_per_atom": -0.548, "band_gap_with_spin_orbit_eV": 0.0, "states_at_fermi_level_with_spin_orbit_per_eV_per_atom": 0.26, "dimensions_of_bonding": 3, "is_polar": false, "nearest_neighbours_Å": {"Mg–Au": 2.68, "Mg–Mg": 2.85}, "neighbours": {"Mg1": "8 Mg (2 at 2.85 and 6 at 3.23 Å) and 6 Au at 2.92 Å", "Mg2": "7 Au at 2.68 to 2.94 Å and 4 Mg at 3.23 Å", "Au1": "6 Mg at 2.77 Å and 2 Au at 2.85 Å", "Au2": "9 Mg at 2.68 to 2.94 Å"}, "lowest_mixture_of_other_formulas": [{"formula": "MgAu", "space_group": "Pm-3m", "share_of_atoms": 0.556, "formation_energy_eV_per_atom": -0.61, "structure_is_from": "the Materials Project"}, {"formula": "Mg5Au3", "space_group": "I4/mcm", "share_of_atoms": 0.444, "formation_energy_eV_per_atom": -0.542, "structure_is_from": "Alexandria"}], "energy_above_that_mixture_meV_per_atom": 40}, "structure": {"cell": {"a": 8.15, "c": 5.699}, "sites": [["Mg", "4d", "1/3", "2/3", 0], ["Mg", "6g", 0.291, 0, 0.25], ["Au", "2b", 0, 0, 0], ["Au", "6g", 0.6205, 0, 0.25]], "relaxed_in": "r²SCAN", "before_relaxation": {"source": "a calculated one from the Alexandria database", "space_group": "P6_3/mcm", "cell": {"a": 8.173, "c": 5.848}, "sites": [["Mg", "4d", "1/3", "2/3", 0], ["Mg", "6g", 0.2907, 0, 0.25], ["Au", "2b", 0, 0, 0], ["Au", "6g", 0.6213, 0, 0.25]]}}, "notes_on_the_results": {"notes": ["Another structure of this formula, one built by analogy with a form of Ca₅Au₄, in space group P2_1/c, lies 11 meV per atom above the crystal.", "No lower state came from starting with parallel spins.", "Its electrons could fill whole bands, but these overlap the next by at least 1.72 eV."]}, "run_times": {"relaxation_and_ground_state": ["The learned potential PET-MAD, first guess at the structure, which DFT may not use (18 atoms): 19 s on 4 vCPUs (AMD EPYC).", "r²SCAN single point, 5 runs (18 atoms): from 16 s (150 k-points, light settings) to 31 s (150 k-points, spin-polarised, light settings) on 4 vCPUs (Intel Xeon), summing to 2.1 min.", "r²SCAN relaxation, 2 runs (18 atoms): 15 s (175 k-points, 5 steps) and 22 s (324 k-points, 4 steps) on 16 vCPUs (Intel Xeon).", "r²SCAN single point with band energies (18 atoms, 175 k-points, bands at 78 k-points): 22 s on 16 vCPUs (Intel Xeon).", "r²SCAN single point with density of states (18 atoms, 80 k-points, 640-point k-mesh for the density of states): 9 s on 16 vCPUs (Intel Xeon).", "r²SCAN+SOC single point with density of states (18 atoms, 80 k-points, 640-point k-mesh for the density of states): 34 s on 16 vCPUs (Intel Xeon).", "Together these used 37 vCPU-minutes."]}}